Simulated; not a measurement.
{"material": "amorphous Sc₀.₈Nb₀.₂O₁.₇ on GaN", "family": "amorphous insulators on GaN and silicon carbide", "design": {"channel": "GaN", "host": "Sc", "guest": "Nb", "share": 0.2, "nitrogen": 0}, "what": "band alignment of amorphous Sc₀.₈Nb₀.₂O₁.₇ on GaN(0001)", "method": "The line-up is the mean of 10 stacks in r²SCAN, and the insulator's edges are the median of 6 vibrating cells in dielectric-dependent PBE0. All were quenched with the learned potential PET-MAD. The channel's edges are HSE06's, with spin–orbit coupling. The code is our DFT code, but for the channel's lattice and spin–orbit shift and the permittivity, which are VASP's. The interfaces are abrupt, with no interlayer. A stack has a gap if r²SCAN gives it over 0.3 eV at its one k-point. The others are averaged in, and the barriers are unsound if they are the majority. The optical permittivity is from r²SCAN in VASP.", "check_against_measurements": {"summary": "Barriers for holes were compared with 18 photoemission values from three groups, mostly of simple oxides on GaN. A change of insulator within one group's values was 0.63 eV off, against 1.03 eV for predicting no change, but among the metal oxides alone it was hardly better than predicting no change. Barriers for electrons failed the same check (1.6 eV off, no better than no change), and oxynitrides, the interface's own dipole and the other properties are unchecked.", "properties": {"barrier for holes": {"bar": "missed, with an error in a change of 0.63 eV, where 0.5 was allowed and predicting no change gives 1.03", "least_change_taken_as_resolved": "0.65 eV"}}, "failed": {"barrier for electrons": "an error in a change of 1.63 eV, against a bar of 0.50 and 1.60 for predicting no change"}}, "known_limit": "Against 12 measured cases on GaN and SiC, ten of this method's conduction edges were within about 0.8 eV, as often high as low. MgO's was about 3 eV too low, and that of an oxide of Al and Ti 1.5 eV too high. So a change in the barrier for electrons between insulators was no better than predicting none.", "caveats": ["By our own rule, a cell is partly crystallised if its cations' strongest Bragg peak is over half a perfect crystal's. Glassy ones have 0.15 to 0.4 of it, and some lie between.", "The hybrid's gaps of these glasses can miss those of real films by about 2 eV either way. Silica's is 9.9 eV against a measured 8.9 (Afanas'ev and Stesmans, 2000), and MgO's barriers on GaN are 2.3 eV for holes and 0.1 for electrons, against a measured 1.2 and 2.8 (Supardan and colleagues, 2019)."], "percent_of_stacks_with_a_gap": 100.0, "channel_gap_ev": 3.154, "values": {"electron_barrier_ev": 1.386, "hole_barrier_ev": 1.032, "insulator_gap_ev": 5.572}, "standard_errors_of_sampling": {"electron_barrier_ev": 0.098, "hole_barrier_ev": 0.106, "insulator_gap_ev": 0.111}, "partly_crystallised_but_counted_with_the_rest": {"stacks": "3 of 10", "cells_of_the_glass": "0 of 6"}, "definitions": "The barrier for holes is the channel's valence edge less the insulator's, and that for electrons is the insulator's conduction edge less the channel's. By our own rule, the glass's valence edge passes over one filled level for every 20 anions, which in oxides usually puts it 0.2 to 0.7 eV under the highest, and with nitrogen can put it further. Its conduction edge passes over up to as many empty levels that are spread over fewer than ten atoms.", "run_times": ["r²SCAN and HSE06 on the channel's crystal in our DFT code (4 atoms): 11 s on 16 vCPUs (Intel Xeon).", "melt, quench and vibrations of the glass with PET-MAD, 6 runs (108 atoms): 2,754 to 2,903 s each on 4 vCPUs (AMD EPYC).", "r²SCAN relaxation of the glass in our DFT code, 6 runs (108 atoms): 147 to 1,071 s each on 16 vCPUs (AMD EPYC, Intel Xeon).", "levels of the glass in our DFT code, once with HSE06 and twice with dielectric-dependent PBE0, 6 runs (108 atoms): 247 to 573 s each on 16 vCPUs (AMD EPYC, Intel Xeon).", "melt and quench of the insulator on the channel with PET-MAD, 10 runs (285 atoms): 665 to 1,555 s each on 16 vCPUs (AMD EPYC, Intel Xeon).", "r²SCAN relaxation of the stack in our DFT code, 10 runs (375 atoms): 385 to 1,239 s each on 16 vCPUs (AMD EPYC, Intel Xeon)."]}